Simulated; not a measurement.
{"formula": "Ra3Cu2H8", "space_group": "R-3m", "property": "spin–orbit splittings at the band edges", "method": {"name": "r²SCAN with spin–orbit coupling", "program": "dft", "known_error": "In our tests on 11 semiconductors with no atom heavier than tellurium, r²SCAN's split-off energies were typically 5% under the measured ones (in Carrier and Wei, arXiv:cond-mat/0403409), while its gaps are usually too narrow, and its spin splittings have had only one test against measurement (Sakano et al., arXiv:1205.3005)."}, "notes": ["The bands, and so the gap, were made self-consistent with spin–orbit coupling, with no atom moved.", "The crystal has an inversion, which with time reversal keeps every level twofold, so no band's spins are split.", "Coordinates of k are in the reciprocal axes of the conventional cell.", "The remaining notes are on the crystal's structure and ground state.", "Nearly all the compounds of Ra from which the hull is built are copies of like elements' compounds, so a missing competing phase is likelier than usual.", "The gap in r²SCAN is typically 20 to 30% too narrow, by our tests."], "values": {"r²SCAN_gap_without_the_coupling_eV": 2.12, "r²SCAN_gap_with_the_coupling_eV": 2.13, "valence_top_at": "Γ", "conduction_bottom_at": "near k = (0.18, 0.41, 1)", "valence_spin_splitting_meV": 0, "valence_spin_splitting_coefficient_α_eV_Å": 0, "conduction_spin_splitting_meV": 0, "conduction_spin_splitting_coefficient_α_eV_Å": 0}, "structure": {"cell": {"a": 5.596, "c": 22.714}, "sites": [["Ra", "3a", 0, 0, 0], ["Ra", "6c", 0, 0, 0.2134], ["Cu", "6c", 0, 0, 0.4103], ["H", "6c", 0, 0, 0.339], ["H", "18h", 0.1602, 0.8398, 0.5636]], "relaxed_in": "r²SCAN", "starting_structure": "a guess, made by putting other elements into another crystal's structure, with its cell estimated from like compounds, by learned potentials and a fit to DFT's volumes"}, "ground_state": {"method": "r²SCAN", "program": "dft", "energy_above_hull_meV_per_atom": 0, "magnetic_order": "none"}, "notes_on_the_results": {"notes": ["Without the coupling, neither edge is a threefold level that lies clear of the other bands, so no split-off energy is given."]}, "run_times": {"this_property": ["r²SCAN+SOC single point with band energies (13 atoms, 49 k-points, with a search for the band edges over many further k-points): 79 s on 16 vCPUs (AMD EPYC)."]}}